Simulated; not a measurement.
{"formula": "Bi2Se3", "space_group": "P-3m1", "property": "refractive index and optical absorption", "method": {"name": "r²SCAN with spin–orbit coupling, by independent particles, with the shift that would give HSE06's gap without the coupling, and without excitons, local fields or phonons", "program": "dft"}, "notes": ["Optical spectrum by independent particles, in the DFT code with r²SCAN and spin–orbit coupling, on the structure that r²SCAN+rVV10 relaxed, without excitons, local fields or phonons. Each transition is smeared by 0.1 eV, which limits how well an onset is placed.", "The remaining notes are on the crystal's structure and ground state.", "The ground state's two gaps alone don't show whether spin–orbit coupling has inverted the bands.", "Without spin–orbit coupling, the gap in r²SCAN+rVV10 of a compound of Pb, Bi or Po can be far wider than the real one, as it is in PbTe and Bi₂Te₃.", "With spin–orbit coupling a gap in r²SCAN+rVV10 is usually too narrow, unless the bands are inverted, so it needn't be nearer the real one than the gap without."], "caution": "Some of these results are doubtful; see the notes after them.", "structure": {"cell": {"a": 4.137, "c": 9.974}, "sites": [["Bi", "2d", "1/3", "2/3", 0.1941], ["Se", "1a", 0, 0, 0], ["Se", "2d", "1/3", "2/3", 0.65]], "relaxed_in": "r²SCAN+rVV10", "starting_structure": "a calculated one from the Alexandria database"}, "values": {"refractive_index_at_589_nm": null, "onset_of_direct_absorption_at_1_per_μm_eV": null}, "ground_state": {"method": "r²SCAN+rVV10", "program": "dft", "energy_above_hull_meV_per_atom": 0, "magnetic_order": "none"}, "notes_on_the_results": {"notes": ["Since the unshifted direct gap with the coupling is so narrow, none of the figures in these notes is given as a value.", "Every transition is moved up by 0.17 eV, which without the coupling would make the least direct gap 0.94 eV, as in HSE06. The coupling narrows r²SCAN's least direct gap by 0.64 eV, to 0.12 eV, which the shift makes 0.29 eV. It narrows r²SCAN's band gap by 0.64 eV, and the same change turns the 0.94 eV in HSE06 into 0.29 eV.", "Averaged over polarisations, absorption reaches 1 per μm (10⁴ cm⁻¹) at 0.32 eV, which is 0.02 eV above the band gap of 0.29 eV, and 10 per μm at 1.45 eV. At 589 nm (2.10 eV) it is 42 per μm.", "Some polarisation reaches 1 per μm at 0.29 eV, and at 0.60 eV all of them do, a spread of 0.31 eV. By axis, it is first reached at 0.29 eV across c and 0.60 eV along c. In between, the strongest absorption falls back to 0.73 per μm, at 0.49 eV.", "Up to 7 eV, the mean ε₂ has a peak of 28 at 2.5 eV.", "With the ions held, the mean permittivity is 20.21 in the static limit, for a long-wave index of 4.50 and a birefringence of 0.469. At 589 nm the mean refractive index is 5.25 (5.17 across c and 5.43 along c), with a birefringence of 0.260. That photon's energy lies above the direct gap, so the index there is the real part of a complex one, and can change fast with the wavelength. The mean index doesn't rise from 656 nm to 486, where it is 4.99 and 4.47, so it has no Abbe number.", "Sunlight (AM1.5G) offers 69.0 mA/cm² above the band gap of 0.29 eV, of which a film 500 nm thick on a mirror, with no reflection at its front, absorbs 64.7. With only the radiative loss of a perfect absorber with that gap, the film's efficiency would be 4.5%.", "Without the coupling, by the same functional and shift, absorption would reach 1 per μm at 1.45 eV, which is 0.51 eV above its band gap of 0.94 eV; the spread between polarisations would be 0.31 eV; at 589 nm the absorption would be 17 per μm and the index 5.29; the film's efficiency would be 21.7%.", "Local fields would lower the index and the absorption most for light polarised perpendicular to its layers. The shift exceeds the unshifted direct gap with the coupling, so the strength of the absorption near the edge is uncertain. With the coupling the unshifted direct gap is under 0.15 eV. In this sum one k-point at so narrow a gap stands for its whole cell of the mesh, or is missed, so the absorption near the edge and the permittivity can be out several times over.", "The remaining notes are on the crystal's structure and ground state.", "The crystal's relaxation began in space group C2/m with 5 atoms in the primitive cell, and ended within 0.03 Å of the higher symmetry of space group P-3m1."], "on_the_method": {"known_error": "Our tests don't cover a spectrum that fails its checks."}}, "run_times": {"this_property": ["r²SCAN single point, 2 runs (5 atoms): 5 s (72 k-points) and 6 s (243 k-points) on 4 vCPUs (AMD EPYC).", "r²SCAN single point with band energies, 2 runs (5 atoms, 192 k-points): 5 s (bands at 5 k-points) and 16 s (bands at 233 k-points) on 4 vCPUs (AMD EPYC).", "HSE06 single point with band energies (5 atoms, 144 k-points, bands at 6 k-points): 24 s on 16 vCPUs (AMD EPYC).", "r²SCAN+SOC single point with band energies (5 atoms, 144 k-points, with a search for the band edges over many further k-points): 9 s on 16 vCPUs (AMD EPYC).", "r²SCAN+SOC ground state and band symmetries (5 atoms, 144 k-points): 13 s on 16 vCPUs (AMD EPYC).", "r²SCAN+SOC single point with independent-particle optics (5 atoms, 147 k-points, 3,969-point k-mesh for the optics, 54 empty bands): 23 min on 16 vCPUs (AMD EPYC).", "r²SCAN single point with independent-particle optics (5 atoms, 147 k-points, 3,969-point k-mesh for the optics, 27 empty bands): 53 s on 16 vCPUs (AMD EPYC).", "r²SCAN single point with independent-particle optics (5 atoms, 243 k-points, 27 empty bands): 9.3 min on 4 vCPUs (AMD EPYC).", "Together these used 7.2 vCPU-hours."]}}